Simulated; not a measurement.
{"formula": "Rb3U2NpS6", "space_group": "C2/m", "property": "plasma frequency and Fermi velocity", "method": {"name": "r²SCAN+rVV10", "program": "The DFT code and BoltzTraP2 26.3.1", "known_error": "In our tests on 28 metals, its plasma frequencies missed the measured ones by 13% in the median and were mostly too high, most of all in the magnets Fe and FeSn, at 1.7 and 2.6 times the measured."}, "notes": ["BoltzTraP2 interpolated the bands from 10333 irreducible k-points. The sums over the Fermi surface are at 300 K, without spin–orbit coupling. The plasma frequency is Drude's, unscreened. All electrons are taken to have one mean free path λ, which isn't calculated. Correlations that make electrons heavier are left out.", "In reality an actinide's 5f bands are much changed by spin–orbit coupling and by correlation, which are left out, so these figures are only a rough guide wherever those bands reach the Fermi level.", "These are the figures of the magnetic order that is given, and can change much with that order.", "The remaining notes are on the crystal's structure and ground state.", "A partly filled 5f shell has several states in r²SCAN, and a calculation can end in one that is up to 0.1 eV per atom above the lowest, with another gap and another ranking of the magnetic orders.", "The ground state's moments on uranium and neptunium are the spins alone, without the orbital moments that spin–orbit coupling brings. The real moments on uranium and neptunium, and their order, may be quite different, or they may vanish.", "r²SCAN puts the filled 5f levels of uranium and neptunium too high and the empty ones too low, which can close a gap, and then makes its magnetic order unreliable.", "r²SCAN+rVV10 can give a metal moments that are too large, or that the real one lacks, and can choose the wrong order."], "caution": "Some of these results are doubtful; see the notes after them.", "structure": {"cell": {"a": 7.175, "b": 12.427, "c": 8.018, "beta": 107.35}, "sites": [["Rb", "2a", 0, 0, 0], ["Rb", "4g", 0, 0.3336, 0], ["U", "4h", 0, 0.1667, 0.5], ["Np", "2d", 0, 0.5, 0.5], ["S", "4i", 0.2327, 0, 0.6988], ["S", "8j", 0.2331, 0.3332, 0.6989]], "relaxed_in": "r²SCAN+rVV10", "starting_structure": "a calculated one from the Alexandria database"}, "values": {"plasma_frequency_eV": 0.69, "rms_fermi_velocity_1e5_m_per_s": 2.28, "resistivity_times_mean_free_path_1e-16_ohm_m2": 283, "lowest_plasma_frequency_eV": 0.3, "highest_plasma_frequency_eV": 0.83, "resistivity_times_mean_free_path_along_best_axis_1e-16_ohm_m2": 194, "resistivity_times_mean_free_path_along_worst_axis_1e-16_ohm_m2": null, "spin_polarisation_of_current_percent": 100}, "ground_state": {"method": "r²SCAN+rVV10", "program": "dft", "energy_above_hull_meV_per_atom": null, "magnetic_order": "ferromagnetic", "kind_of_order_is_decided_in_this_method": false}, "notes_on_the_results": {"notes": ["The plasma frequency is 0.83 eV along a, 0.81 along b and 0.30 normal to the ab plane, with a root mean square of 0.69.", "The resistivity times λ is 194 × 10⁻¹⁶ Ω m² along a, 205 along b and 1700 normal to the ab plane, with a harmonic mean of 283. A product of over 999 isn't given as a value, since it is only rough, and the k-mesh's noise can make it far too low.", "The mean plasma frequency is 0.69 eV for the majority spin and 0.00 eV for the minority spin, which add in squares. In these sums the two spins have 0.10 and 0.00 states per eV and atom. With one relaxation time, the current's spin polarisation is 100%, in favour of the majority spin.", "In this method it has few carriers, whose number rests on a slight overlap of the bands, so these figures are only rough.", "The remaining notes are on the crystal's structure and ground state.", "The magnetic order is undecided, since the lowest states are too close to rank with confidence.", "The ground state's bands, in r²SCAN+rVV10, touch or overlap only slightly, and that functional can close a real gap."]}, "run_times": {"this_property": ["r²SCAN+rVV10 single point with band energies, 33 runs (12 atoms, 288 k-points, spin-polarised): from 2.6 min (bands at 616 k-points) to 10 min (bands at 504 k-points) on 16 vCPUs, summing to 3.0 h.", "BoltzTraP2, band interpolation and Boltzmann transport, 4 runs (12 atoms, 9 bands): from 3 s (72 irreducible k-points) to 7 s (1,288 irreducible k-points) on 4 vCPUs, summing to 19 s.", "BoltzTraP2, band interpolation and Boltzmann transport, 2 runs (12 atoms, 9 bands): 31 s (3,693 irreducible k-points) and 4.7 min (10,333 irreducible k-points) on 32 vCPUs.", "Together these used 50 vCPU-hours."]}}